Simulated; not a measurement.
{"material": "amorphous Mg₀.₆Si₀.₄O₁.₀₂N₀.₂₅ on SiGe", "family": "amorphous insulators on silicon, germanium and other cubic channels", "design": {"channel": "SiGe", "host": "Mg", "guest": "Si", "share": 0.4, "nitrogen": 0.2}, "what": "band alignment of amorphous Mg₀.₆Si₀.₄O₁.₀₂N₀.₂₅ and SiGe(001), as the mean of 10 stacks", "method": "A stack is periodic, with two abrupt interfaces on SiGe(001), and has no native oxide, interlayer, hydrogen or fixed charge. The insulator has just enough extra anions to take the electrons of the faces' cut bonds. The channel is an unstrained, ordered cell of eight atoms, and not a random alloy. The insulator was melted and quenched between the faces by the learned potential PET-MAD, with every mass set to 25 u, under restraints that keep the channel whole, its back bonds free of anions, the anions apart and the film unpolarised. Then r²SCAN relaxed it for up to about eight steps at one k-point, with the channel's inner planes held, and lined up the two sides by the potentials at their atoms. The insulator's edges are medians over 6 cells of the glass alone, which PET-MAD quenched and r²SCAN relaxed. They are from PBE0 with 1/ε∞ of exact exchange, in one snapshot of PET-MAD's zero-point and 300 K vibrations. The channel's edges are HSE06's at r²SCAN's lattice, with the valence edge raised as spin–orbit coupling raises r²SCAN's. The code is our DFT code, but for the channel's lattice and spin–orbit shift and the glass's ε∞, which are VASP's. The optical permittivity is from r²SCAN in VASP.", "check_against_measurements": {"summary": "This method failed its check, against internal photoemission from one group on 12 channels and photoemission from seven groups on silicon. Between channels, a change in the insulator's conduction edge over the channel's valence edge was 0.68 eV off (root mean square), where 0.5 was allowed and predicting no change gives 0.70. A change of insulator was 0.69 eV off for electrons, against 0.64, and 0.87 for holes, against 0.92. Without silica, both were about twice as far off as predicting no change. Against internal photoemission, the conduction edges of insulators other than silica lay 0.5 eV too low on silicon, on average, and 0.5 eV too high on germanium. Barriers for holes were 0.7 eV too high on average, and Al₂O₃'s and HfO₂'s on silicon 0.9 to 2.3 eV too high. Nine of the alloy channels weren't compared, SiGe among them. The channel's gap, which the barrier for electrons subtracts, is unchecked, as are the density, the permittivity and the bonds.", "properties": {}}, "caveats": ["The potential feels no long-range field, and it sets where the ions near the interface end up, and so the interface's dipole. Melting eight pairs again in r²SCAN moved their mean barriers by up to 0.7 eV, and the standard errors leave that out.", "A stack has a gap if r²SCAN gives it over 0.3 eV at its one k-point. The others are averaged in, and the mean is unsound if they are the majority.", "By our own rule, a cell is partly crystallised if its cations' strongest Bragg peak is over half a perfect crystal's. Glassy ones have 0.15 to 0.4 of it, and some lie between.", "The hybrid's gaps of these glasses can miss those of real films by about 2 eV either way. Silica's is 9.9 eV against a measured 8.9 (Afanas'ev and Stesmans, 2000)."], "percent_of_stacks_with_a_gap": 30.0, "channel_gap_ev": 0.881, "values": {"electron_barrier_ev": null, "hole_barrier_ev": null, "insulator_gap_ev": 5.773, "density_g_cm3": 2.769, "optical_permittivity": 2.806}, "standard_errors_of_sampling": {"electron_barrier_ev": 0.158, "hole_barrier_ev": 0.172, "insulator_gap_ev": 0.114, "density_g_cm3": 0.019, "optical_permittivity": 0.011}, "standard_deviation_between_stacks_ev": 0.479, "with_the_glass_edges_from": {"r2scan": {"electron_barrier_ev": null, "hole_barrier_ev": null}, "hse06": {"electron_barrier_ev": null, "hole_barrier_ev": null}, "dielectric_dependent_pbe0_at_rest": {"electron_barrier_ev": null, "hole_barrier_ev": null}}, "partly_crystallised_but_counted_with_the_rest": {"stacks": "0 of 10", "cells_of_the_glass": "0 of 6"}, "definitions": "The barrier for holes is the channel's valence edge less the insulator's, and that for electrons is the insulator's conduction edge less the channel's. By our own rule, the glass's valence edge passes over one filled level for every 20 anions, which in oxides usually puts it 0.2 to 0.7 eV under the highest, and with nitrogen can put it further. Its conduction edge passes over up to as many empty levels that are spread over fewer than ten atoms.", "notes_on_the_results": {"why_null": "Most of this design's stacks have no gap, so charge can cross their interfaces and pin the line-up. The mean barriers are left null, as are those of each stack with no gap."}, "run_times": ["r²SCAN and HSE06 on the channel's crystal in our DFT code (8 atoms): 40 s on 16 vCPUs (AMD EPYC).", "melt, quench and vibrations of the glass with PET-MAD, 6 runs (125 atoms): 2,626 to 3,524 s each on 4 vCPUs (AMD EPYC).", "r²SCAN relaxation of the glass in our DFT code, 6 runs (125 atoms): 134 to 455 s each on 16 vCPUs (AMD EPYC, Intel Xeon).", "levels of the glass in our DFT code, once with HSE06 and twice with dielectric-dependent PBE0, 6 runs (125 atoms): 234 to 472 s each on 16 vCPUs (AMD EPYC, Intel Xeon).", "melt and quench of the insulator on the channel with PET-MAD, 10 runs (250 atoms): 728 to 2,242 s each on 16 vCPUs (AMD EPYC, Intel Xeon).", "r²SCAN relaxation of the stack in our DFT code, 10 runs (250 atoms): 148 to 385 s each on 16 vCPUs (AMD EPYC, Intel Xeon)."]}